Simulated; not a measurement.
{"formula": "GaNpO4(OH)2", "space_group": "P-1", "property": "effective masses", "method": {"name": "r²SCAN without spin–orbit coupling or phonons, as the bare bands' conductivity masses, averaged over each edge's carriers at 300 K", "program": "The DFT code and BoltzTraP2 26.3.1"}, "notes": ["A carrier's mass is the harmonic mean over directions.", "The distance to the next band is the least at one k-point, among the states within 0.1 eV of the edge.", "Values are capped at 50 mₑ. A heavier mass is only rough, and the interpolation's noise can make it far too light.", "In reality an actinide's 5f bands are much changed by spin–orbit coupling and by correlation, which are left out, so the figures for any edge that is made of them are only a rough guide.", "Coordinates of k are in the reciprocal axes of the conventional cell.", "The remaining notes are on the crystal's structure and ground state.", "Where empty 5f levels set the gap, that in r²SCAN can be far narrower than a hybrid functional's, and we haven't tested it against measurement.", "With spin–orbit coupling a gap in r²SCAN is usually too narrow, so it needn't be nearer the real one than the gap without."], "caution": "Some of these results are doubtful; see the notes after them.", "values": {"electron_mass_mₑ": "over 50", "electron_masses_by_direction_mₑ": {"at 19° from the normal to the bc plane": "over 50", "at 13° from b": "over 50", "at 2° from the normal to the ab plane": "over 50"}, "electron_density_of_states_mass_mₑ": "over 50", "conduction_bottom_at": "zone-boundary point k = (0.5, 0, 0)", "distance_to_the_next_conduction_band_eV": 0.5, "hole_mass_mₑ": 2.0, "hole_masses_by_direction_mₑ": {"at 17° from [10−1]": 1.2, "at 19° from [111]": 2.5, "at 15° from the normal to the ac plane": 3.8}, "hole_density_of_states_mass_mₑ": 2.2, "effective_density_of_valence_states_at_300_K_per_cm3": 8.5e+19, "valence_top_at": "zone-boundary point k = (0.5, 0.5, 0)", "distance_to_the_next_valence_band_eV": 0.67}, "structure": {"cell": {"a": 4.95, "b": 5.015, "c": 5.457, "alpha": 62.92, "beta": 89.58, "gamma": 64.39}, "sites": [["Ga", "1a", 0, 0, 0], ["Np", "1f", 0.5, 0, 0.5], ["O", "2i", 0.0753, 0.544, 0.2281], ["O", "2i", 0.2577, 0.8593, 0.7449], ["O", "2i", 0.372, 0.8802, 0.2554], ["H", "2i", 0.111, 0.4718, 0.7901]], "relaxed_in": "r²SCAN", "starting_structure": "a calculated one from the Alexandria database"}, "ground_state": {"method": "r²SCAN", "program": "dft", "energy_above_hull_meV_per_atom": 84, "magnetic_order": "none"}, "notes_on_the_results": {"notes": ["The conduction band comes within 0.02 eV of its bottom at the zone-boundary point k = (0.5, 0.5, 0) too.", "Electrons, whose edge lies at the zone-boundary point k = (0.5, 0, 0): 120 mₑ at 19° from the normal to the bc plane, 180 at 13° from b and 3100 at 2° from the normal to the ab plane, with a harmonic mean of 210. Their band comes within 0.02 eV of that edge at the zone-boundary point k = (0.5, 0.5, 0), where the gap counts as direct. Their density-of-states mass, with all bands and valleys, is 57 mₑ. At the edge's own wavevector, the next band lies 0.74 eV higher. Among the states within 0.1 eV of the edge, that vertical distance falls to about 0.50 eV.", "The gap of these bands, 1.18 eV, is well under HSE06's with spin–orbit coupling, 2.70, so their edges may be other states than the real ones, or have other shapes."], "on_the_method": {"known_error": "We have no test on bands as narrow as its electrons', whose masses depend strongly on the functional, and whose real carriers often hop as small polarons."}}, "run_times": {"this_property": ["r²SCAN single point with band energies, 5 runs (10 atoms, 90 k-points): from 9 s (bands at 253 k-points) to 13 s (bands at 320 k-points) on 16 vCPUs (Intel Xeon), summing to 54 s.", "BoltzTraP2, band interpolation and Boltzmann transport (10 atoms, 2 bands, 769 irreducible k-points): 16 s on 4 vCPUs (AMD EPYC).", "Together these used 15 vCPU-minutes."]}}